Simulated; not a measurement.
{"material": "amorphous SiO₂/largely crystalline HfO₂ with an oxide layer of 75% Ti and 25% Yb", "family": "dipole layers between amorphous silica and largely crystalline hafnia", "design": {"dopant": "Ti", "codopant": "Yb", "share": 25}, "added_cations_1e14_per_cm2": {"Ti": 5.44, "Yb": 1.81}, "method": "Learned potentials made this structure. NEP89 quenched the two films, and PET-MAD relaxed them, and then, with every mass set to 25 u, melted the middle of the stack at 5000 K, held it at 3200 K for 4.5 ps, cooled it to 1400 K in 9 ps and then to 100 K, and relaxed it. r²SCAN in VASP at 420 eV (PAW, Γ point, dipole correction) then relaxed it for up to 12 steps, towards 0.12 eV/Å. Atoms tagged 0 stayed where the potentials put them, and those tagged 2 moved as one body. A threshold shift is the vacuum step of a blank, which is the same stack with a layer of HfO₂, less this stack's. The learned potential is poor for open 4f shells, so it melted Lu in place of Yb, and only the DFT relaxation tells the two apart. There Yb is trivalent, with its 4f electrons held in the core, so their levels are left out of the gap. Our DFT code has no PAW file of Eu, Gd or Yb with 4f in the core, so VASP calculated these cells. The undoped ones are our DFT code's.", "check_against_measurements": "This method missed its check: for six elements, differences between mean shifts were 0.32 V off, where 0.25 was allowed and predicting no change gives 0.44. That supports a large change's direction, and not its size. The other quantities are unchecked. Measured with Ti alone, in other stacks: about +0.25 V for 1 nm of its oxide (Maeng et al., Applied Physics Letters 96, 082905, 2010). No measured shift was compared for Yb.", "limits": "There is no silicon channel, gate metal or fixed charge, and the layer was put at the interface by hand. The potentials have no explicit long-range electrostatics. PET-MAD's energies favour large dipoles more than r²SCAN's do, so it probably exaggerates differences between layers. The slab's free faces can set its gap. The melt's height is fixed by an assumed volume for each oxide, which the added thickness mostly repeats.", "note": "This is one small glass. Its step scatters from glass to glass by 0.6 to 1.2 V, depending on the layer, so only the mean of many is a prediction. A state's shares are of its weight inside VASP's PAW spheres, and another division would give other shares.", "zero_of_the_shifts": "The blank only adds HfO₂ to HfO₂, which should shift nothing, yet its vacuum step lies 0.26 ± 0.05 V from that of the stack with no layer, for an unknown cause. So the zero of these shifts is unsure by about that much, and those from the blank were mostly more negative than the measured ones. This layer's mean shift is negative from the blank and positive from the stack with no layer, so the calculation doesn't show which way it moves a threshold.", "threshold_shift_of_all_cells_V": {"mean": -0.087, "standard_error": 0.07, "cells": 126, "mean_from_the_stack_with_no_layer": 0.182}, "r2SCAN": {"vacuum_step_hafnia_less_silica_eV": -1.651, "slab_gap_eV": 2.666, "highest_filled_state_shares": {"Si": 0.01, "O": 0.96, "Hf": 0.0, "Ti": 0.01, "Yb": 0.02}, "lowest_empty_state_shares": {"Si": 0.0, "O": 0.08, "Hf": 0.02, "Ti": 0.9, "Yb": 0.0}, "threshold_shift_V": 0.255, "largest_force_left_eV_per_angstrom": 0.891, "dopants": {"Ti": {"effective_coordination_number": 4.17, "oxygen_bond_angstrom": 1.886, "share_of_its_oxygens_on_Si": 0.18, "share_of_its_oxygens_on_Hf": 0.59}, "Yb": {"effective_coordination_number": 4.9, "oxygen_bond_angstrom": 2.131, "share_of_its_oxygens_on_Si": 0.64, "share_of_its_oxygens_on_Hf": 0.18}}, "Si_O_Si_bridges": 42, "oxygens_on_one_Si": 12, "O_O_bonds": 0}, "structure_from_the_learned_potentials": {"cell_angstrom": [10.5, 10.5, 29.0], "elements": "Si O O Si O O O O O O O O O O Si O O O O Si O Si O Si O O O Si O O Si O Si Si O O O O O Si O O Si Si Si Si Si O O O O O O Si Si O O O Si Si Si Si O O O O O O Si Si O O O O Hf O O Hf Hf O O Hf O O O O O Hf Hf O O Hf Hf O O Hf O O O O O Hf O O O Hf Hf Hf O O Hf O O O Hf O O O O O O O O Hf O Hf Hf Hf Hf O O O O O O O O Hf Hf Hf Hf O O O O Ti Ti Yb O Ti O Yb Ti O O O O Ti O O Ti O O O O O O", "tags": "10011111001101001000000010101101100110010001010000011001001111001111100122122122222111111222112121112121222112121222112211221121211122121222111111111111111111111111111", "positions_angstrom": [[5.269, 5.113, 9.902], [6.033, 1.217, 6.364], [3.886, 8.082, 8.68], [3.085, 3.208, 11.165], [2.661, 0.964, 13.88], [6.614, 2.83, 12.613], [9.789, 0.568, 9.813], [6.666, 4.448, 10.469], [4.447, 2.524, 8.09], [1.002, 2.716, 5.327], [3.968, 2.888, 12.506], [8.184, 2.466, 18.371], [8.086, 0.843, 8.05], [1.784, 7.925, 9.946], [3.244, 1.565, 8.62], [6.092, 9.52, 7.896], [7.548, 1.635, 10.532], [9.304, 9.105, 8.099], [6.905, 5.936, 6.092], [1.547, 9.244, 5.931], [5.449, 5.414, 8.343], [9.769, 4.477, 8.56], [0.288, 3.91, 7.459], [2.596, 6.413, 6.054], [6.594, 0.082, 12.323], [10.462, 9.365, 5.652], [7.8, 9.271, 10.247], [6.982, 0.121, 7.066], [1.895, 3.383, 14.922], [10.321, 5.181, 9.859], [2.14, 1.703, 5.942], [8.744, 1.282, 12.975], [5.525, 6.739, 12.282], [4.805, 9.402, 8.867], [7.857, 9.764, 5.998], [8.992, 3.116, 9.022], [1.818, 9.379, 12.326], [8.753, 5.523, 7.869], [1.642, 5.239, 5.456], [2.649, 9.841, 13.642], [5.622, 3.816, 6.191], [9.032, 7.354, 6.035], [8.516, 5.862, 6.305], [7.4, 1.513, 12.115], [4.952, 2.414, 6.54], [8.883, 0.632, 14.479], [9.152, 8.893, 6.463], [4.192, 6.049, 6.034], [2.104, 0.169, 5.39], [2.278, 7.878, 5.349], [9.487, 4.816, 5.444], [2.921, 1.917, 10.153], [10.151, 8.752, 10.831], [5.515, 5.344, 6.707], [2.284, 7.912, 8.431], [5.207, 9.527, 10.414], [2.138, 6.531, 7.609], [2.01, 1.713, 7.578], [9.334, 9.501, 9.684], [1.088, 8.219, 11.392], [7.153, 4.252, 11.998], [8.648, 1.618, 9.331], [3.814, 0.082, 8.458], [1.738, 9.137, 7.534], [8.688, 4.171, 12.472], [9.06, 7.409, 16.654], [5.106, 6.517, 10.755], [4.155, 9.261, 13.607], [6.558, 9.343, 11.223], [0.465, 4.179, 5.869], [3.65, 2.209, 5.592], [6.373, 8.15, 12.32], [7.286, 10.055, 23.607], [2.038, 3.044, 23.624], [7.255, 8.515, 19.457], [2.038, 10.049, 23.612], [4.482, 6.541, 23.673], [2.319, 8.366, 19.508], [5.911, 3.044, 22.132], [9.726, 3.048, 23.67], [7.286, 3.052, 23.6], [0.666, 10.05, 22.14], [9.727, 6.551, 23.664], [2.128, 9.368, 15.153], [6.541, 7.639, 15.029], [8.066, 1.777, 15.403], [6.019, 10.127, 19.978], [5.927, 9.753, 14.308], [7.138, 4.538, 19.454], [2.038, 6.551, 23.623], [4.482, 3.039, 23.668], [0.668, 3.05, 22.149], [2.221, 4.794, 19.466], [9.016, 7.76, 19.472], [10.051, 4.799, 21.855], [2.632, 7.814, 16.277], [2.074, 8.297, 21.66], [0.928, 9.929, 20.017], [6.112, 10.03, 16.245], [4.877, 4.014, 15.256], [7.323, 8.298, 21.655], [10.107, 6.723, 18.278], [10.049, 8.3, 21.849], [0.946, 6.516, 19.951], [2.077, 4.802, 21.667], [8.581, 8.299, 23.237], [3.33, 1.292, 23.246], [4.859, 1.322, 19.553], [3.434, 6.465, 19.757], [7.324, 4.807, 21.651], [1.728, 1.237, 19.527], [4.481, 10.042, 23.671], [0.864, 4.891, 17.803], [9.727, 10.049, 23.663], [8.577, 1.299, 23.234], [7.321, 1.3, 21.649], [8.08, 9.73, 14.649], [6.256, 6.472, 19.924], [10.05, 1.302, 21.85], [4.794, 1.292, 21.849], [3.723, 8.213, 17.988], [3.275, 2.66, 19.447], [4.8, 4.795, 21.858], [3.33, 8.291, 23.246], [5.968, 3.024, 20.091], [4.843, 6.458, 18.258], [8.578, 4.799, 23.237], [7.279, 1.03, 17.145], [5.912, 10.045, 22.138], [0.725, 3.157, 19.95], [3.522, 2.128, 16.316], [3.507, 4.77, 17.847], [2.074, 1.304, 21.661], [4.798, 8.293, 21.855], [6.52, 7.685, 17.758], [7.288, 6.55, 23.616], [1.23, 8.0, 17.79], [0.668, 6.55, 22.146], [5.917, 6.545, 22.143], [3.333, 4.792, 23.251], [9.993, 3.254, 18.181], [8.977, 4.994, 18.813], [6.014, 4.738, 17.838], [1.69, 3.743, 11.634], [9.874, 3.527, 16.171], [5.607, 5.95, 14.924], [7.615, 8.423, 16.396], [0.178, 5.05, 11.881], [0.768, 1.628, 17.796], [4.526, 3.448, 16.978], [10.186, 4.994, 14.232], [1.515, 1.377, 15.743], [0.911, 4.678, 15.58], [3.979, 4.258, 10.273], [5.318, 1.198, 14.349], [3.314, 10.483, 19.319], [4.522, 6.57, 13.534], [4.01, 2.366, 14.237], [0.94, 6.914, 12.255], [8.02, 9.814, 17.893], [8.72, 3.926, 14.628], [5.578, 1.883, 17.759], [1.712, 6.298, 15.559], [6.527, 5.539, 12.781], [10.376, 0.546, 14.899], [7.419, 4.901, 15.147], [4.447, 6.608, 16.171]]}, "structure_after_r2SCAN": {"cell_angstrom": [10.5, 10.5, 29.0], "elements": "Si O O Si O O O O O O O O O O Si O O O O Si O Si O Si O O O Si O O Si O Si Si O O O O O Si O O Si Si Si Si Si O O O O O O Si Si O O O Si Si Si Si O O O O O O Si Si O O O O Hf O O Hf Hf O O Hf O O O O O Hf Hf O O Hf Hf O O Hf O O O O O Hf O O O Hf Hf Hf O O Hf O O O Hf O O O O O O O O Hf O Hf Hf Hf Hf O O O O O O O O Hf Hf Hf Hf O O O O Ti Ti Yb O Ti O Yb Ti O O O O Ti O O Ti O O O O O O", "tags": "10011111001101001000000010101101100110010001010000011001001111001111100122122122222111111222112121112121222112121222112211221121211122121222111111111111111111111111111", "positions_angstrom": [[5.246, 5.078, 9.882], [6.033, 1.217, 6.364], [3.886, 8.082, 8.68], [3.092, 3.137, 11.188], [2.819, 0.657, 13.836], [6.517, 2.85, 12.554], [9.83, 0.567, 9.786], [6.644, 4.374, 10.378], [4.447, 2.524, 8.09], [1.002, 2.716, 5.327], [3.961, 2.715, 12.502], [8.212, 2.143, 18.499], [8.086, 0.843, 8.05], [1.766, 7.822, 9.93], [3.244, 1.565, 8.62], [6.092, 9.52, 7.896], [7.678, 1.615, 10.633], [9.304, 9.105, 8.099], [6.905, 5.936, 6.092], [1.547, 9.244, 5.931], [5.449, 5.414, 8.343], [9.769, 4.477, 8.56], [0.288, 3.91, 7.459], [2.596, 6.413, 6.054], [6.71, 0.024, 12.322], [10.462, 9.365, 5.652], [7.847, 9.222, 10.236], [6.982, 0.121, 7.066], [1.948, 2.981, 14.904], [10.358, 5.189, 9.833], [2.14, 1.703, 5.942], [8.554, 1.522, 13.356], [5.583, 6.68, 12.245], [4.805, 9.402, 8.867], [7.857, 9.764, 5.998], [8.99, 3.118, 9.025], [1.976, 9.173, 12.291], [8.753, 5.523, 7.869], [1.642, 5.239, 5.456], [2.788, 9.541, 13.628], [5.622, 3.816, 6.191], [9.032, 7.354, 6.035], [8.516, 5.862, 6.305], [7.37, 1.525, 12.199], [4.952, 2.414, 6.54], [8.933, 0.337, 14.552], [9.152, 8.893, 6.463], [4.192, 6.049, 6.034], [2.104, 0.169, 5.39], [2.278, 7.878, 5.349], [9.487, 4.816, 5.444], [2.916, 1.883, 10.153], [10.208, 8.791, 10.838], [5.515, 5.344, 6.707], [2.284, 7.912, 8.431], [5.253, 9.534, 10.408], [2.138, 6.531, 7.609], [2.01, 1.713, 7.578], [9.374, 9.496, 9.676], [1.092, 8.129, 11.373], [7.173, 4.197, 11.884], [8.675, 1.612, 9.334], [3.814, 0.082, 8.458], [1.738, 9.137, 7.534], [8.716, 3.99, 12.262], [9.141, 6.972, 16.56], [5.135, 6.486, 10.725], [4.289, 8.954, 13.654], [6.608, 9.31, 11.205], [0.465, 4.179, 5.869], [3.65, 2.209, 5.592], [6.394, 8.111, 12.303], [7.32, 9.585, 23.46], [2.072, 2.574, 23.477], [7.301, 8.002, 19.376], [2.073, 9.578, 23.465], [4.516, 6.071, 23.526], [2.369, 7.933, 19.375], [5.945, 2.574, 21.985], [9.76, 2.578, 23.523], [7.32, 2.581, 23.453], [0.7, 9.579, 21.993], [9.762, 6.081, 23.517], [2.222, 9.063, 15.135], [6.635, 7.272, 14.927], [8.252, 1.133, 15.839], [6.04, 9.686, 19.814], [6.065, 9.557, 14.27], [7.226, 3.983, 19.318], [2.072, 6.081, 23.475], [4.516, 2.569, 23.521], [0.702, 2.58, 22.002], [2.257, 4.357, 19.355], [9.046, 7.232, 19.397], [10.085, 4.329, 21.708], [2.728, 7.426, 16.18], [2.108, 7.826, 21.513], [0.935, 9.472, 19.895], [6.324, 9.624, 16.221], [4.914, 3.683, 15.199], [7.357, 7.828, 21.508], [10.146, 6.28, 18.174], [10.083, 7.83, 21.702], [0.974, 6.038, 19.828], [2.112, 4.331, 21.52], [8.615, 7.829, 23.09], [3.364, 0.821, 23.098], [4.801, 0.868, 19.461], [3.451, 6.028, 19.634], [7.358, 4.336, 21.504], [1.684, 0.784, 19.392], [4.515, 9.571, 23.524], [0.931, 4.436, 17.678], [9.761, 9.579, 23.516], [8.611, 0.829, 23.087], [7.355, 0.83, 21.502], [8.164, 9.422, 14.39], [6.273, 6.02, 19.81], [10.084, 0.832, 21.703], [4.829, 0.822, 21.702], [3.799, 7.775, 17.9], [3.236, 2.188, 19.341], [4.834, 4.325, 21.71], [3.364, 7.821, 23.099], [5.936, 2.573, 19.973], [4.899, 6.005, 18.172], [8.612, 4.329, 23.09], [7.354, 0.502, 17.405], [5.946, 9.575, 21.991], [0.715, 2.7, 19.809], [3.597, 1.739, 16.242], [3.592, 4.329, 17.795], [2.108, 0.834, 21.514], [4.832, 7.823, 21.708], [6.563, 7.218, 17.648], [7.322, 6.08, 23.469], [1.313, 7.532, 17.682], [0.703, 6.08, 21.998], [5.951, 6.075, 21.996], [3.367, 4.322, 23.104], [10.024, 2.862, 18.02], [9.036, 4.578, 18.662], [6.102, 4.297, 17.738], [1.71, 3.68, 11.688], [9.848, 3.21, 16.022], [5.693, 5.616, 14.792], [7.657, 7.974, 16.328], [0.188, 4.976, 11.84], [0.75, 1.197, 17.654], [4.641, 3.04, 16.916], [10.267, 4.677, 14.097], [1.612, 0.926, 15.656], [0.974, 4.304, 15.503], [3.976, 4.221, 10.325], [5.472, 0.963, 14.327], [3.273, 10.027, 19.159], [4.568, 6.297, 13.448], [4.083, 2.101, 14.2], [0.834, 6.865, 12.27], [8.156, 9.27, 17.947], [8.822, 3.6, 14.385], [5.597, 1.413, 17.717], [1.822, 5.905, 15.462], [6.697, 5.545, 12.664], [10.493, 0.245, 14.622], [7.451, 4.511, 14.925], [4.521, 6.209, 16.09]]}, "run_times": ["melt and quench of 2 cells with the learned potential PET-MAD, 64 runs (167 atoms): 2,597 to 5,814 s each on 4 vCPUs (AMD EPYC, Intel Xeon).", "r²SCAN relaxation in VASP, 128 runs (167 atoms): 1,083 to 16,173 s each on 16 vCPUs (AMD EPYC, Intel Xeon).", "HSE06 single point in VASP, 4 runs (167 atoms): 1,856 to 2,210 s each on 16 vCPUs (AMD EPYC, Intel Xeon)."]}